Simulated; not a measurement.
{"formula": "Ba4Bi2O", "space_group": "I4mm", "property": "point defect", "of": {"defect": "interstitial O"}, "method": {"name": "r²SCAN+rVV10 supercell at one k-point, searched from several starting structures in PBEsol, relaxed in VASP, given its energies by single points in our DFT code, corrected for its size, and set against HSE06's band edges", "program": "VASP 6.6.1 for the supercells' structures, with our DFT code for their energies, our DFT code for the band edges and the permittivity, and pydefect 0.10.1 for the correction", "known_error": "This sort of defect wasn't checked systematically, but donors' levels deeper than 0.1 eV were 0.4 eV from measured ones on average, and anion vacancies' 0.6 eV; formation energies were 0.5 eV off for Schottky and Frenkel pairs, nearly all in halides, and a like calculation of neutral oxygen vacancies was 0.8 eV off. All those tests but the oxygen vacancies' had VASP's energies for the supercells, and not our DFT code's. The cells weren't relaxed again in our DFT code, which would usually change the energies only slightly."}, "notes": ["Charges from 0 to −2 were calculated, in a supercell of 56 atoms whose images lie 10.5 Å apart. There, at one mean-value k-point, away from Γ, VASP relaxed ten defect structures with PBEsol, and then, with r²SCAN+rVV10, the best at each charge that the defect held. A relaxation stops, often at its first step in the second functional, once it is predicted to gain under 4 meV more in the first or 8 meV in the second, and that gain is counted. One that runs out of steps may have up to 50 meV left. The size correction (after Kumagai and Oba) uses a static permittivity of 19 to 24 by axis.", "O₂ is taken as no richer than at 1000 K and 1 bar, and all else is at 0 K.", "Only its likeliest places were calculated, so a lower one may have been missed. Only the nearest neighbours are listed, so longer bonds may be left out.", "The remaining notes are on the crystal's structure and ground state.", "The ground state's two gaps alone don't show whether spin–orbit coupling has inverted the bands.", "Without spin–orbit coupling, the gap in r²SCAN+rVV10 of a compound of Pb, Bi or Po can be far wider than the real one, as it is in PbTe and Bi₂Te₃.", "With spin–orbit coupling a gap in r²SCAN+rVV10 is usually too narrow, unless the bands are inverted, so it needn't be nearer the real one than the gap without."], "caution": "Some of these results are doubtful; see the notes after them.", "values": {"host_band_gap_eV": 1.07, "stable_charges": [0, -2], "further_charges_may_be_stable": true, "transition_levels": [{"charges": "0/-2", "above_valence_band_eV": 0.15, "below_conduction_band_eV": 0.92}], "formation_energy_with_fermi_level_at_valence_band_top_eV": {"0": 2.0, "-2": 2.29}, "formation_energy_with_fermi_level_in_mid_gap_eV": 1.22, "growth_for_these_energies": {"favours_the_defect": "most", "chemical_potentials_from_elements_at_0_K_eV": {"O": -4.03}, "in_equilibrium_with": ["solid Ba₂BiO from our own calculations"]}, "opposite_growth": {"chemical_potentials_from_elements_at_0_K_eV": {"O": -5.95}, "in_equilibrium_with": ["elemental Ba", "solid Ba₅Bi₃ from the Materials Project"], "adds_to_formation_energy_eV": 1.91}}, "structure": {"cell": {"a": 5.26, "c": 18.766}, "sites": [["Ba", "2a", 0, 0, 0], ["Ba", "2a", 0, 0, 0.3436], ["Ba", "4b", 0, 0.5, 0.1632], ["Bi", "2a", 0, 0, 0.5276], ["Bi", "2a", 0, 0, 0.8023], ["O", "2a", 0, 0, 0.144]], "relaxed_in": "r²SCAN+rVV10", "starting_structure": "a calculated one from the Materials Project"}, "ground_state": {"method": "r²SCAN+rVV10", "program": "our DFT code", "energy_above_hull_meV_per_atom": 0, "magnetic_order": "none"}, "notes_on_the_results": {"notes": ["Aligned by the mean electrostatic potential, HSE06's valence-band top lies 0.18 eV below r²SCAN+rVV10's, and its conduction-band bottom 0.12 eV above r²SCAN+rVV10's, whose gap is 0.78 eV with the supercell's settings. These values leave out spin–orbit coupling, which narrows the ground state's gap by 0.52 eV. Unless it is said below, a deep level stays put while those edges move, so its depth changes by that edge's shift.", "The formation energies and levels are from single points in our DFT code with r²SCAN+rVV10, at the same k-point, on the structures that VASP relaxed: the perfect cell's and the defect's at charges of 0, −1 and −2, and also as the trapped hole distorts it. The elements' energies are our DFT code's too, as the chemical potentials are. The structures, the spins and the orbitals that decide which states count are VASP's. So are r²SCAN's own gap and band edges above.", "The level (0/−2) takes more than one electron at once, but there the charge −1 lies 0.03 eV higher with its hole self-trapped (and its self-interaction taken out), so near that a negative U isn't shown.", "At a charge of −2, it has 4 Ba at 2.49 to 2.61 Å. At a charge of 0, it has 3 Ba at 2.55 Å and 2 Bi at 2.68 to 2.75 Å.", "From its element at 0 K, whatever else that would form, it costs 4.03 eV less.", "No run was made at a positive charge, since the search stops where PBEsol shows no level of the defect's own for more holes, so such a state isn't ruled out.", "These further numbers aren't settled. The distortion that traps the hole costs 0.37 eV, so that its light would peak at 0.59 eV.", "With the Fermi level at the valence-band top, the formation energy is 2.18 eV at a charge of −1. By these runs that charge is never stable."]}, "run_times": {"this_property": ["Our DFT code, r²SCAN single point, 2 runs (7 atoms): 6 s (36 k-points) and 18 s (147 k-points) on 4 vCPUs (Intel Xeon).", "Our DFT code, r²SCAN single point with band energies, 2 runs (7 atoms, 100 k-points): 8 s (bands at 3 k-points) and 15 s (bands at 59 k-points) on 4 vCPUs.", "Our DFT code, HSE06 single point with band energies (7 atoms, 75 k-points, bands at 1 k-point): 65 s on 16 vCPUs (AMD EPYC).", "Our DFT code, r²SCAN single point with band energies (7 atoms, 64 k-points, bands at 4 k-points): 9 s on 4 vCPUs (AMD EPYC).", "Our DFT code, r²SCAN DFPT Γ-point phonons, permittivity and Born charges with their ground state (7 atoms, 100 k-points, 600-point k-mesh for the density and further k-points of its own for the field's response): 52 s on 16 vCPUs (AMD EPYC).", "pydefect, finite-size charge corrections, 14 runs: 2 to 8 s each on 4 vCPUs, summing to 47 s.", "Our DFT code, r²SCAN+rVV10 single point, 5 runs (1 k-point): from 41 s (57 atoms, charged cell) to 1.8 min (57 atoms) on 4 vCPUs (Intel Xeon), summing to 6.1 min.", "Our DFT code, r²SCAN+rVV10 single point with band energies, 2 runs (7 atoms, 64 k-points): 13 s (bands at 18 k-points) and 18 s (bands at 4 k-points) on 4 vCPUs (Intel Xeon).", "Its runs, timed or not, include those on the perfect crystal, and any on an element, but not those behind its hull of competing phases."]}}